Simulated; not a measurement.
{"formula": "Sc5MgCo4", "space_group": "P4/mmm", "property": "electric field gradients and quadrupole couplings", "method": {"name": "r²SCAN", "program": "dft", "known_error": "In our tests on 74 crystals, none a known magnet or with a U, 83 quadrupole couplings lay typically 10% from the measured ones, but small ones can be far off, and in four salts with nearly degenerate d orbitals Fe's Mössbauer splittings were mostly 1.6 to 3 times too large."}, "notes": ["The gradients are for atoms at rest. Vzz is the tensor's principal value of largest size. A coupling is the size of eQVzz/h, for the isotope's tabulated quadrupole moment Q (Stone, IAEA, INDC(NDS)-0833, 2021). A site's number counts its element's sites in the structure's order.", "The gradients are those of the magnetic state, whose order, uneven filling of the orbitals or slight distortion can give a site a gradient or an asymmetry that the structure's symmetry forbids. Where it makes a site's atoms differ, the largest is given. An NQR line leaves out the hyperfine field of that order, which would split it.", "The remaining notes are on the crystal's structure and ground state.", "r²SCAN puts the magnetic metals Cr, Fe and Co too low in energy beside many of their compounds, so one that has been made can seem unstable, most of all where that element is among its competing phases.", "r²SCAN can give a metal moments that are too large, or that the real one lacks, and can choose the wrong order."], "caution": "Some of these results are doubtful; see the notes after them.", "values": {"sites": {"Sc1": {"Vzz_1e21_V_per_m2": -0.07, "asymmetry": 0.0, "Vzz_axis": "along c", "isotope": "45Sc", "quadrupole_coupling_size_MHz": 0.377, "highest_NQR_line_MHz": 0.081}, "Sc2": {"Vzz_1e21_V_per_m2": -0.25, "asymmetry": 0.0, "Vzz_axis": "along c", "isotope": "45Sc", "quadrupole_coupling_size_MHz": 1.31, "highest_NQR_line_MHz": 0.281}, "Sc3": {"Vzz_1e21_V_per_m2": 1.23, "asymmetry": 0.0, "Vzz_axis": "along c", "isotope": "45Sc", "quadrupole_coupling_size_MHz": 6.54, "highest_NQR_line_MHz": 1.4}, "Mg": {"Vzz_1e21_V_per_m2": -0.79, "asymmetry": 0.0, "isotope": "25Mg", "quadrupole_coupling_size_MHz": 3.81, "highest_NQR_line_MHz": 1.14}, "Co1": {"Vzz_1e21_V_per_m2": 0.05, "asymmetry": 0.0, "isotope": "59Co", "quadrupole_coupling_size_MHz": 0.489, "highest_NQR_line_MHz": 0.105}, "Co2": {"Vzz_1e21_V_per_m2": 0.64, "asymmetry": 0.0, "isotope": "59Co", "quadrupole_coupling_size_MHz": 6.48, "highest_NQR_line_MHz": 1.39}}}, "structure": {"cell": {"a": 3.155, "c": 17.307}, "sites": [["Sc", "1a", 0, 0, 0], ["Sc", "2g", 0, 0, 0.1806], ["Sc", "2g", 0, 0, 0.3601], ["Mg", "1d", 0.5, 0.5, 0.5], ["Co", "2h", 0.5, 0.5, 0.0912], ["Co", "2h", 0.5, 0.5, 0.2761]], "relaxed_in": "r²SCAN", "starting_structure": "a calculated one, made by putting other elements into a structure from the Materials Project or the Crystallography Open Database and relaxing it with the learned potential PET-OMat"}, "ground_state": {"method": "r²SCAN", "program": "dft", "energy_above_hull_meV_per_atom": 3, "magnetic_order": "ferromagnetic"}, "notes_on_the_results": {"notes": ["At Mg, Co1 and Co2, a coarser mesh of k-points may change the gradient by up to a quarter, or by 0.04 × 10²¹ V/m² where it is small."]}, "run_times": {"this_property": ["r²SCAN single point with electric field gradients, 2 runs (10 atoms, spin-polarised): 47 s (1,176 k-points) and 85 s (2,352 k-points) on 16 vCPUs (AMD EPYC)."]}}